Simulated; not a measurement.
{"formula": "Hf11Ga10", "space_group": "I4/mmm", "property": "orbital make-up of the electronic states", "method": {"name": "r²SCAN, with Löwdin's projections of the states", "program": "our DFT code", "known_error": "In our tests on 61 crystals, our DFT code and VASP agreed within 0.05 eV on a centre and 1 point on a share nine times in ten, but another choice of orbitals often changes a share by 10 to 60% of itself, and typically moves a centre by 0.1 eV, or by 0.3 for an early metal's d and 0.7 for a metal's p."}, "notes": ["Our DFT code projects the states on free atoms' orbitals, made orthogonal by Löwdin's method, and our own script averages over energy, so counts and shares are approximate.", "A shell's centre is the mean energy of the middle 80% of its filled states, over all its element's atoms, and its marks are the means around their 10% and 90% points. Its count includes its share of the bonds, so a formally empty shell has one too.", "Energies are from the Fermi level, and states are counted down to −17 eV. A shell may have gaps between its marks, so its centre is a mean and needn't be a level. Weight in a distant band can pull a mark far out, and the centre too.", "Densities of states are of both spins, and are converged to about 5%, except beside narrow peaks and in dips. Those at the Fermi level are averaged over about 0.1 eV, so beside a steep edge they take in its tail.", "The rest of the states lies in shells that aren't named, such as most elements' outer s, or in no orbital, as between the atoms. Most metals' empty p shells aren't projected on, so their neighbours' counts and shares take in part of that weight.", "These states are calculated without spin–orbit coupling, which would split Hf 5d."], "structure": {"cell": {"a": 10.291, "c": 14.684}, "sites": [["Hf", "4e", 0, 0, 0.3233], ["Hf", "8h", 0.1753, 0.1753, 0], ["Hf", "16n", 0, 0.2509, 0.1883], ["Hf", "16n", 0, 0.3337, 0.3965], ["Ga", "4d", 0, 0.5, 0.25], ["Ga", "4e", 0, 0, 0.1079], ["Ga", "8h", 0.373, 0.373, 0], ["Ga", "8i", 0.3569, 0, 0], ["Ga", "16m", 0.2067, 0.2067, 0.3269]], "relaxed_in": "r²SCAN", "starting_structure": "a measured one from the Crystallography Open Database"}, "values": {"filled_shells": {"Hf 5d": {"electrons_per_atom": 3.0, "centre_eV": -1.96, "lower_mark_eV": -5.9, "upper_mark_eV": -0.4}, "Ga 4s": {"electrons_per_atom": 1.0, "centre_eV": -6.79, "lower_mark_eV": -9.1, "upper_mark_eV": -3.2}, "Ga 4p": {"electrons_per_atom": 2.4, "centre_eV": -2.69, "lower_mark_eV": -6.7, "upper_mark_eV": -0.9}}, "states_at_the_fermi_level_per_eV_per_atom": 0.46, "mean_states_per_eV_per_atom_in_ranges_from_the_fermi_level": {"−1.5 to 0 eV": 0.75, "−0.3 to 0 eV": 0.55, "0 to 0.3 eV": 0.5, "0 to 1.5 eV": 0.46}, "shares_at_the_fermi_level_percent": {"Hf 5d": 82, "Ga 4p": 13, "Ga 4s": 1, "the rest": 3}, "states_at_the_fermi_level_per_eV_per_atom_of_its_element": {"Hf 5d": 0.72, "Ga 4s": 0.011, "Ga 4p": 0.13}}, "ground_state": {"method": "r²SCAN", "program": "our DFT code", "energy_above_hull_meV_per_atom": 22, "magnetic_order": "none"}, "notes_on_the_results": {"notes": ["Within 1.5 eV of the Fermi level the density of states, per eV and atom and averaged over about 0.1 eV, is highest (1.07) at the lower end of that range. Within 1.5 eV of the Fermi level it is lowest (0.37) at +0.95 eV."]}, "run_times": {"this_property": ["Our DFT code, r²SCAN single point with density of states (42 atoms, 5×5×5 k-mesh, 9×9×9 k-mesh for the density of states): 7.1 min on 16 vCPUs (AMD EPYC)."]}}